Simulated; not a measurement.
{"reaction": "Ge(nacnac)2 → Ge(nacnac) + nacnac", "what": "Loss of nacnac from bis(N,N'-dimethyl-2,4-pentanediiminato)germanium as a radical, in the gas", "ligands": {"nacnac": "N,N'-dimethyl-2,4-pentanediiminato"}, "about": "Each species is calculated as one uncharged molecule in vacuum, in its lowest form found, whatever its form in a real solid, liquid or vapour. Molecules are chosen to fill series, and some have never been made.", "series": ["Loss of nacnac from M(nacnac)2 as a radical, in the gas", "Loss of X from GeX2 as a radical, in the gas"], "method": {"program": "The DFT code, in Gaussian basis sets, with all electrons and scalar relativity (X2C).", "structures": "Shapes, conformers and spins were searched with the learned potential OrbMol-v2. The lowest few of each spin were then relaxed in PBE0-D3(BJ), which also gave the harmonic vibrations. That used x2c-TZVPPall on C and H, and the energies' basis on other atoms.", "energies": "Single points on those structures, each with a search for lower electronic states, in x2c-TZVPPall (quadruple zeta from K on) with added diffuse functions, and with no counterpoise correction. Open shells are unrestricted, and so is a singlet where that lowers it. Each species has the spin that is lowest in ωB97M-V, which is the main method. ωB97M(2) is a double hybrid.", "thermal_terms": "An ideal gas at 1 bar, of rigid rotors with PBE0-D3(BJ)'s unscaled harmonic vibrations. The entropy of modes under about 100 cm⁻¹ is damped by Grimme's formula. Only one conformer counts, so entropies and free energies of floppy molecules are rough. All the methods share these terms, and the spin–orbit shift.", "charges_and_bond_orders": "Intrinsic charges and spin populations come from the DFT code's own form of intrinsic atomic orbitals, and bond orders are Wiberg–Mayer indices in similar orbitals.", "spin_orbit_coupling": "Only degenerate radicals' first-order lowering is counted, from their PBE0 orbitals, or for a free atom from the DFT code's built-in PBE atom."}, "check_against_measurements": "This reaction counts as unchecked, as the check had too few cases like it. On 36 measured main-group bond enthalpies (nearly all to H, halogens or alkyls, and none of them to Ga or In), ωB97M-V is off by a mean of 10 kJ/mol (3.1%), and passes the marks that were set beforehand.", "check_of_the_search": "Of 139 random reactions that were searched again, with 2.5 times the effort and other random starts, 0 of 263 species and 2 of 32 saddles came out over 4 kJ/mol lower. The largest fall in a barrier was 41 kJ/mol (13%). The reaction enthalpies moved by a mean of 0.1 kJ/mol (0.04%). That leaves out 1 whose repeat hadn't ended.", "doubts": ["Some of these results are doubtful; see the notes after them."], "products_less_reactants": {"enthalpy_at_298_K_kJ_per_mol": {"ωB97M-V": 125.3, "PBE0-D3(BJ)": 141.3, "r²SCAN-D4": 126.4, "ωB97M(2)": 132.5}, "agreement": "The 4 values agree on its sign. They span 16 kJ/mol, or 13% of ωB97M-V's.", "its_parts_kJ_per_mol": {"ωB97M-V electronic energy": 130.9, "spin–orbit shift": 0.0, "PBE0-D3(BJ) zero-point energy": -6.3, "heating to 298 K": 0.7}, "PBE0-D3(BJ)_entropy_at_298_K_J_per_mol_K": 226, "ωB97M-V_Gibbs_energy_at_1_bar_kJ_per_mol": {"298 K": 58, "500 K": 11, "700 K": -36}, "D3(BJ)_dispersion's_part_of_PBE0's_value_kJ_per_mol": 34.0}, "the_broken_bond_in_PBE0-D3(BJ)": {"ligand": "nacnac", "binds": "by 2 of its 2 possible donor atoms", "distances_Å": {"Ge–N": [1.814, 1.814]}, "sum_of_those_bonds'_orders": 1.63, "ligand's_intrinsic_charge_e": -0.68, "ligand's_Bader_charge_e": -1.12, "electronic_energy_to_part_the_unrelaxed_fragments_kJ_per_mol": 274, "their_relaxation_afterwards_kJ_per_mol": {"the rest": -35, "the ligand": -94}}, "ceilings_on_the_rate": {"method": "A rough ceiling, as no path was searched: the equilibrium constant, times the rate at which the two products would rejoin if every collision of hard spheres 5 Å across did so, and at most kT/h. A barrier to rejoining, a change of spin or the need to line up makes the real rate lower, perhaps by powers of ten. It's the forward rate alone, in the high-pressure limit, so a small molecule at a reactor's pressure can be far slower, and a surface far faster. The rates aren't checked against measurements, and an error of 10 kJ/mol changes one 8-fold at 300 °C. The methods share their entropies, whose error can be tenfold too, and isn't in the spread.", "200 °C": {"log10_of_the_rate_per_s": {"ωB97M-V": 7.8, "PBE0-D3(BJ)": 6.0, "r²SCAN-D4": 7.7, "ωB97M(2)": 7.0}, "spread_across_methods_in_powers_of_ten": 1.8, "in_ωB97M-V": {"set_by": "the products' parting", "ΔH_kJ_per_mol": 123, "log10_of_the_prefactor_of_exp(−ΔH/RT)_per_s": 21.4}}, "300 °C": {"log10_of_the_rate_per_s": {"ωB97M-V": 10.2, "PBE0-D3(BJ)": 8.7, "r²SCAN-D4": 10.1, "ωB97M(2)": 9.5}, "spread_across_methods_in_powers_of_ten": 1.5, "in_ωB97M-V": {"set_by": "the products' parting", "ΔH_kJ_per_mol": 122, "log10_of_the_prefactor_of_exp(−ΔH/RT)_per_s": 21.3}}, "400 °C": {"log10_of_the_rate_per_s": {"ωB97M-V": 11.9, "PBE0-D3(BJ)": 10.6, "r²SCAN-D4": 11.8, "ωB97M(2)": 11.3}, "spread_across_methods_in_powers_of_ten": 1.2, "in_ωB97M-V": {"set_by": "the products' parting", "ΔH_kJ_per_mol": 121, "log10_of_the_prefactor_of_exp(−ΔH/RT)_per_s": 21.2}}}, "species": [{"species": "Ge(nacnac)2", "name": "bis(N,N'-dimethyl-2,4-pentanediiminato)germanium", "formula": "C14H26GeN4", "spin": "singlet", "⟨S²⟩_in_ωB97M-V": 1.032, "spins_tried": ["singlet", "triplet"], "electronic_energies_of_other_low_spins_over_this_one_kJ_per_mol": {"triplet": {"ωB97M-V": 1.7, "PBE0-D3(BJ)": 3.5, "r²SCAN-D4": 4.2, "ωB97M(2)": 2.0}}, "starts_relaxed": {"by the learned potential": 66, "by DFT, until clearly higher": 3}, "in_PBE0-D3(BJ)": {"bonds_to_the_centre": [{"ligand": "nacnac", "count": 2, "binds": "by 2 of its 2 possible donor atoms", "distances_Å": {"Ge–N": [1.814, 1.814]}, "sum_of_those_bonds'_orders": 1.63, "ligand's_intrinsic_charge_e": -0.68}], "angles_degrees": {"N–Ge–N": [104, 112, 113]}, "centre's_charge_e": {"intrinsic": 1.36, "Bader": 2.24}, "centre's_intrinsic_spin_population": 0.0, "dipole_moment_D": 0.0, "highest_filled_level_eV": -3.11, "orbital_gap_eV": 2.77, "zero_point_energy_kJ_per_mol": 1011.3, "entropy_at_298_K_J_per_mol_K": 661, "strongest_harmonic_infrared_bands_[cm⁻¹,km/mol]": [[1208, 257], [1444, 281], [1524, 106], [3000, 664], [3073, 121]], "atoms_Å": "Ge 0.000 0.000 0.000; C 3.936 1.319 0.403; C 2.611 0.719 0.730; N 1.631 0.748 -0.264; C 1.788 1.586 -1.431; C 2.410 0.068 1.940; C 1.294 -0.608 2.413; C 1.278 -1.170 3.794; N 0.116 -0.699 1.669; C -0.961 -1.563 2.096; H 4.433 0.797 -0.425; H 4.591 1.257 1.271; H 3.866 2.372 0.114; H 1.798 2.654 -1.183; H 2.706 1.355 -1.977; H 0.954 1.414 -2.113; H 3.253 0.093 2.619; H 2.262 -1.061 4.247; H 0.557 -0.655 4.442; H 1.017 -2.232 3.817; H -1.811 -1.439 1.422; H -1.307 -1.315 3.103; H -0.680 -2.623 2.083; C -3.450 2.055 -1.125; C -2.357 1.041 -1.107; N -1.350 1.201 -0.153; C -1.207 2.445 0.568; C -2.410 -0.068 -1.939; C -1.548 -1.152 -2.036; C -1.764 -2.203 -3.071; N -0.396 -1.250 -1.252; C 0.381 -2.468 -1.233; H -4.021 2.066 -0.188; H -4.147 1.829 -1.931; H -3.082 3.074 -1.281; H -0.943 3.283 -0.089; H -2.120 2.710 1.107; H -0.412 2.343 1.308; H -3.253 -0.091 -2.619; H -1.801 -3.212 -2.650; H -0.970 -2.206 -3.829; H -2.707 -2.024 -3.585; H 1.270 -2.318 -0.618; H 0.722 -2.750 -2.232; H -0.175 -3.315 -0.811"}}, {"species": "Ge(nacnac)", "name": "(N,N'-dimethyl-2,4-pentanediiminato)germanium", "formula": "C7H13GeN2", "spin": "doublet", "⟨S²⟩_in_ωB97M-V": 0.754, "spins_tried": ["doublet", "quartet"], "starts_relaxed": {"by the learned potential": 50, "by DFT, until clearly higher": 2}, "in_PBE0-D3(BJ)": {"bonds_to_the_centre": [{"ligand": "nacnac", "count": 1, "binds": "by 2 of its 2 possible donor atoms", "distances_Å": {"Ge–N": [1.989, 1.989]}, "sum_of_those_bonds'_orders": 1.42, "ligand's_intrinsic_charge_e": -0.08}], "angles_degrees": {"N–Ge–N": [91]}, "centre's_charge_e": {"intrinsic": 0.08, "Bader": 0.54}, "centre's_intrinsic_spin_population": 0.9, "dipole_moment_D": 3.22, "highest_filled_level_eV": -3.2, "orbital_gap_eV": 2.21, "zero_point_energy_kJ_per_mol": 508.6, "entropy_at_298_K_J_per_mol_K": 451, "strongest_harmonic_infrared_bands_[cm⁻¹,km/mol]": [[1385, 264], [1408, 125], [1521, 242], [1649, 412], [3024, 104]], "atoms_Å": "Ge 0.000 0.000 0.000; C 0.853 0.961 -4.158; C 0.524 0.168 -2.929; N 0.421 0.792 -1.775; C 0.625 2.221 -1.700; C 0.341 -1.211 -3.084; C 0.031 -2.135 -2.080; C -0.118 -3.570 -2.486; N -0.135 -1.809 -0.816; C -0.456 -2.824 0.162; H 0.905 0.317 -5.033; H 0.100 1.731 -4.337; H 1.812 1.472 -4.046; H 1.633 2.510 -2.013; H 0.497 2.539 -0.664; H -0.097 2.773 -2.308; H 0.452 -1.604 -4.083; H 0.045 -3.690 -3.554; H 0.595 -4.202 -1.952; H -1.117 -3.942 -2.244; H 0.326 -3.586 0.237; H -0.551 -2.351 1.141; H -1.404 -3.323 -0.058"}}, {"species": "nacnac", "name": "the neutral radical of the N,N'-dimethyl-2,4-pentanediiminato ligand", "formula": "C7H13N2", "smiles": "C[N]C(C)=CC(C)=NC", "spin": "doublet", "⟨S²⟩_in_ωB97M-V": 0.799}], "notes_on_the_results": {"doubts": ["In ωB97M-V, Ge(nacnac)2 is a mixture of spins (⟨S²⟩ is 1.03, against 0.00 for a pure singlet), and its energy isn't corrected for that.", "In ωB97M-V the triplet of Ge(nacnac)2 is only 2 kJ/mol higher, which is too little to be sure of its spin."]}, "run_times": ["search over shapes, conformers and spins, with the learned potential OrbMol-v2, 3 runs (22 to 45 atoms): 84 to 1,249 s each on 4 vCPUs (AMD EPYC).", "PBE0-D3(BJ) relaxations and vibrations, in the DFT code (45 atoms): 15,321 s on 16 vCPUs (Intel Xeon).", "single points in four functionals, with PBE0's charges and bond orders, in the DFT code, 2 runs (45 atoms): 377 to 1,184 s each on 16 vCPUs (AMD EPYC).", "PBE0-D3(BJ) relaxations and vibrations, in the DFT code, 2 runs (22 to 23 atoms): 94 to 626 s each on 8 vCPUs (AMD EPYC).", "single points in four functionals, with PBE0's charges and bond orders, in the DFT code, 2 runs (22 to 23 atoms): 58 to 335 s each on 8 vCPUs (AMD EPYC).", "PBE0-D3(BJ) single points of the two unrelaxed fragments, in the DFT code (23 atoms): 20 s on 16 vCPUs (AMD EPYC)."]}